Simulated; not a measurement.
{"formula": "MgAgSb", "space_group": "P4/nmm", "property": "band gap", "method": {"name": "HSE06, without phonons or spin–orbit coupling, but for the values that name the coupling", "program": "dft", "known_error": "In our tests HSE06 closed several narrow gaps, of up to 0.3 eV, and an optical one of 0.75 eV. A zero can also be false where the real crystal has a lower symmetry."}, "notes": ["The remaining notes are on the crystal's structure and ground state.", "A real form can lie above another if it is made at high pressure or temperature. DFT can also misrank two forms, as r²SCAN puts rutile above anatase, and hcp Co above bcc."], "caution": "The crystal's structure or ground state is in some doubt; see the notes after the results.", "structure": {"origin_choice": 2, "cell": {"a": 4.395, "c": 6.895}, "sites": [["Mg", "2c", 0.25, 0.25, 0.3042], ["Ag", "2a", 0.75, 0.25, 0], ["Sb", "2c", 0.25, 0.25, 0.7214]], "relaxed_in": "r²SCAN", "starting_structure": "a calculated one from the Materials Project"}, "values": {"band_gap_eV": 0.0, "band_gap_with_spin_orbit_eV": 0.0}, "measured": ["Measured on MgAgSb (I-4c2): band gap 0.16 eV (estimate from experiment)."], "ground_state": {"method": "r²SCAN", "program": "dft", "energy_above_hull_meV_per_atom": 46, "band_gap_eV": 0.0, "band_gap_with_spin_orbit_eV": 0.0, "magnetic_order": "none"}, "notes_on_the_results": {"notes": ["When HSE06 is made self-consistent with spin–orbit coupling, any gap is still under 0.05 eV.", "The remaining notes are on the crystal's structure and ground state.", "Another structure of this formula, one from the Materials Project in space group F-43m, lies 26 meV per atom below the crystal."]}, "run_times": {"this_property": ["HSE06 single point with band energies (6 atoms, 108 k-points, bands at 2 k-points): 33 s on 16 vCPUs (AMD EPYC).", "HSE06+SOC single point with band energies (6 atoms, 108 k-points, bands at 1 k-point): 2.0 min on 16 vCPUs (AMD EPYC).", "Together these used 41 vCPU-minutes."]}}